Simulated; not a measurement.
{"step": "SiHN(C(CH3)(NCH3))(CH3)* → SiN(C(CH3)(NCH3))(CH3)* + H*", "face": "Ru(10-15)", "about": "Part of a network of reactions for the thermal atomic layer deposition of Ru on itself. The slab was cut from the crystal at rev-vdW-DF2's lattice (a = 2.711, c = 4.276 Å), and is 7.2 Å thick, with its lowest 50% of atoms held. It has narrow (0001) terraces, between steps of both close-packed sorts. In rev-vdW-DF2's tests of this slab with Cl, CO and an adatom, a finer k-mesh than the energies' moved an energy of adsorption by up to 0.01 eV (0.6%), a wider cell (where the site was the same) by 0.01 eV (0.6%), and more held layers by 0.13 eV (7.0%), where the percentages are of those energies' mean size.", "method": "Plane-wave PAW DFT in our DFT code. rev-vdW-DF2 made the structures and vibrations, from starts that learned potentials proposed, and r²SCAN+rVV10, optB88-vdW and RPBE are single points on those structures. optB88-vdW is close kin to rev-vdW-DF2, so their agreement shows little, and RPBE has no dispersion, so it binds large fragments too weakly. A star marks what is adsorbed. Each fragment is alone in its cell on a clean face, where a film that grows is crowded and rough. Energies are electronic, with no zero-point energy unless they say so. The slab is Ru80, with its lowest 40 atoms held, in a cell of 1.35 nm² by 25 Å, with a dipole correction. Its k-mesh is 2×2 shifted for structures and 3×3 for energies, which are extrapolated from a Gaussian smearing of 0.2 eV. Each energy had a search for lower electronic states. rev-vdW-DF2's also tested for a magnet, and the other methods have spin only where it found one. Wavenumbers are with the slab held still, so by the reduced mass the stretch of a bond to one of its atoms is too low, by up to about half where that atom is much the lighter. Reactants and products are each at their lowest found, and apart, from runs that aren't among those timed here. Atoms count as bonded within 1.22 times the sum of their covalent radii plus 0.1 Å, and hollows of different stacking aren't told apart.", "search": "The learned potential PET-MAD began 18 scans and 40 guesses with the bonds half made, and refined the lowest, which it also tried at 24 other places. Another learned potential climbed from 32 copies of the lowest tops. DFT tried 3 of the lowest paths, and a lower one may exist. Moves between sites and conformers are taken to be faster than the step. One calculator jumped between all these structures, which is the likely cause of any warning on its trajectory's energy.", "known_errors": ["Against 15 barriers of small molecules on Ru, Rh, Ir and NiAl, derived from measurements (three are those of functionals that match molecular beams, one of them RPBE), the mean absolute error was 0.41 eV (46% of the mean size) in rev-vdW-DF2, 0.50 (55%) in r²SCAN+rVV10, 0.35 (39%) in optB88-vdW and 0.16 (18%) in RPBE. On average rev-vdW-DF2 put the 7 from the gas 0.56 eV (77%) too low, the 5 splittings on the surface 0.29 eV (31%) too low and the 3 recombinations 0.28 eV (22%) too high. In rev-vdW-DF2, 29 differences between them of over 0.2 eV (0.87 on average) were 58% off, and 86% had the right sign. So rev-vdW-DF2 missed our pass mark (0.2 eV and 25%, with differences under 50% off and 85% right in sign). RPBE met it. Trends between faces are barely tested. No measured case had a halogen, a precursor or a large ligand, or was on Mo or a silicide.", "A random 162 steps were searched again on PET-MAD alone, about three times as hard and from another seed. In rev-vdW-DF2 its top was over 0.1 eV lower (about 14% of a typical barrier) in 24, and that much higher in 11. Only 10 of the lower ones were converged saddles that lead to the products, and those were at most 0.5 eV lower.", "As a test of the program alone, VASP made r²SCAN+rVV10 single points on the same structures for 1099 steps of smaller fragments without spin. Its barriers differed from our DFT code's by a mean 0.004 eV (0.6% of their mean size), and by at most 0.03."], "outcome": "The top is a saddle that was converged on DFT's forces, with a negative curvature along its mode. DFT relaxations from its two sides gave the structures before and after it. Those could stop at 0.05 eV/Å, so either may be a shelf and no true minimum.", "top_above_the_reactants_eV": {"rev-vdW-DF2": 0.03, "r²SCAN+rVV10": 0.04, "optB88-vdW": 0.03, "RPBE": 0.02, "range": "0.02 eV, of values near zero (0.01 eV without RPBE)"}, "reaction_energy_eV": {"rev-vdW-DF2": -0.54, "r²SCAN+rVV10": -0.64, "optB88-vdW": -0.63, "RPBE": -1.18, "range": "0.64 eV, 86% of their mean size (0.10 eV without RPBE)", "signs": "agree"}, "rates": {"about": "By transition-state theory, at kT/h over the highest in free energy of the top and the two sides, with no tunnelling, diffusion or count of equivalent paths. Where two fragments meet, a constant is per site, and is to be multiplied by both coverages. The adsorbate's atoms vibrate harmonically on a rigid slab, with imaginary modes and those under 50 cm⁻¹ raised to that, which understates the entropy of what is loosely bound.", "°C": [200, 300, 400], "forward": {"rev-vdW-DF2_zero_point_change_to_the_top_eV": -0.04, "rev-vdW-DF2_prefactor_over_the_top_at_300_°C_per_s": "9.6e+12", "log10_rate_constant_per_s": {"rev-vdW-DF2": [13.0, 13.1, 13.1], "r²SCAN+rVV10": [12.9, 13.0, 13.0], "optB88-vdW": [13.0, 13.1, 13.1], "RPBE": [13.0, 13.1, 13.1], "range": [0.1, 0.1, 0.1], "range_without_RPBE": [0.1, 0.1, 0.1]}}, "backward": {"rev-vdW-DF2_zero_point_change_to_the_top_eV": -0.07, "rev-vdW-DF2_prefactor_over_the_top_at_300_°C_per_s": "5.0e+11", "log10_rate_constant_per_s": {"rev-vdW-DF2": [6.3, 7.3, 8.0], "r²SCAN+rVV10": [5.2, 6.3, 7.2], "optB88-vdW": [5.4, 6.5, 7.3], "RPBE": [-0.5, 1.7, 3.3], "range": [6.8, 5.6, 4.7], "range_without_RPBE": [1.1, 1.0, 0.8]}}}, "in_rev-vdW-DF2": {"apart": {"SiHN(C(CH3)(NCH3))(CH3)*": "N to 2 Ru; C to 1 Ru; N to 1 Ru; Si to 5 Ru; H to 1 Ru", "SiN(C(CH3)(NCH3))(CH3)*": "N to 1 Ru; Si to 5 Ru", "H*": "H to 2 Ru"}, "along_the_path": {"before": {"eV_against_the_top_on_the_structures_mesh": -0.02, "parting_Si16–H17_Å": 1.77, "bonded": "N to 2 Ru; C to 1 Ru; N to 1 Ru; Si to 5 Ru; H to 1 Ru"}, "top": {"eV_against_the_top_on_the_structures_mesh": 0.0, "parting_Si16–H17_Å": 2.12, "bonded": "N to 2 Ru; C to 1 Ru; N to 1 Ru; Si to 5 Ru; H to 1 Ru"}, "after": {"eV_against_the_top_on_the_structures_mesh": -0.26, "parting_Si16–H17_Å": 3.25, "bonded": "N to 2 Ru; C to 1 Ru; N to 1 Ru; Si to 5 Ru; H to 3 Ru"}}, "at_the_top": {"bonds_to_the_slab_Å": {"N5–Ru(s)": [2.08, 2.15], "C6–Ru(s)": [2.13], "N11–Ru(s)": [2.22], "Si16–Ru(s)": [2.39, 2.44, 2.52, 2.67, 2.81], "H17–Ru(s)": [1.66]}, "own_bonds_Å": {"C1–N5": 1.47, "N5–C6": 1.41, "C6–C7": 1.51, "C6–N11": 1.48, "N11–C12": 1.48, "N11–Si16": 1.88}, "bader_charge_e": -0.19, "bader_charges_e": {"C1": 0.32, "N5": -1.02, "C6": 0.54, "C7": 0.03, "N11": -1.27, "C12": 0.28, "Si16": 0.96}, "work_function_eV": {"clean": 4.87, "with_it": 4.13}, "d_band_centre_of_the_bonded_atoms_when_clean_eV": -1.44, "largest_move_of_a_slab_atom_Å": 0.12, "wavenumbers_cm-1": "401i 104 119 135 148 163 192 217 223 233 254 285 295 324 344 381 411 433 514 567 642 741 879 993 1014 1032 1072 1084 1099 1132 1151 1237 1350 1375 1392 1410 1414 1423 1427 1431 1444 1776 2893 2915 2917 2962 2981 2986 2998 3021 3030", "structure_Å": "C1 0.00 0.00 2.58; H2 0.47 -0.44 3.47; H3 -0.74 -0.71 2.18; H4 -0.53 0.92 2.86; N5 1.02 0.24 1.55; C6 1.96 1.28 1.70; C7 1.86 2.18 2.91; H8 0.86 2.61 3.01; H9 2.10 1.63 3.84; H10 2.57 3.01 2.82; N11 3.34 0.93 1.30; C12 3.96 -0.09 2.18; H13 4.03 0.28 3.21; H14 4.96 -0.33 1.80; H15 3.35 -1.02 2.15; Si16 4.42 2.30 0.60; H17 2.89 3.75 0.76; Ru(s) 0.82 1.65 -0.06; Ru(s) 1.08 -1.03 -0.10; Ru(s) 3.07 0.52 -0.86; Ru(s) 5.15 2.12 -1.67; Ru(s) 2.74 3.32 -0.84; Ru(s) 6.81 0.93 0.03; Ru(s) 6.50 3.63 0.07"}}, "run_times": ["a search for a fragment's poses with the learned potential PET-MAD (97 atoms): 878 s on 16 vCPUs (AMD EPYC).", "a search for a step's saddles with the learned potential PET-MAD (97 atoms): 1,583 s on 16 vCPUs (Intel Xeon).", "rev-vdW-DF2 search for a saddle and its ends in our DFT code, with the learned potential PET-MAD choosing the steps, 2 runs (97 atoms): 761 to 4,326 s each on 16 vCPUs (Intel Xeon).", "rev-vdW-DF2 relaxation of a slab in our DFT code (80 atoms): 45 s on 16 vCPUs (AMD EPYC).", "rev-vdW-DF2 single point on a slab in our DFT code, with a search for lower electronic states, 3 runs (80 to 97 atoms): 31 to 407 s each on 16 vCPUs (AMD EPYC).", "r²SCAN+rVV10 single point on a slab in our DFT code, with a search for lower electronic states, 2 runs (80 to 97 atoms): 170 to 285 s each on 16 vCPUs (AMD EPYC).", "optB88-vdW single point on a slab in our DFT code, with a search for lower electronic states, 2 runs (80 to 97 atoms): 45 to 94 s each on 16 vCPUs (AMD EPYC).", "RPBE single point on a slab in our DFT code, with a search for lower electronic states, 2 runs (80 to 97 atoms): 39 to 65 s each on 16 vCPUs (AMD EPYC).", "searches for saddles and their ends with a learned potential, and not DFT (97 atoms): 27 s on one shared H100.", "rev-vdW-DF2 force constants of an adsorbate by finite differences in our DFT code, 3 runs (97 atoms): 1,004 to 1,973 s each on 16 vCPUs (AMD EPYC, Intel Xeon)."]}